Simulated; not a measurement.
{"formula": "Tl4Ta2S11", "space_group": "P-1", "property": "electric field gradients and quadrupole couplings", "method": {"name": "r²SCAN+rVV10", "program": "dft", "known_error": "In our tests on 74 crystals, 83 quadrupole couplings of various elements lay typically 10% from the measured ones, and within 25% four times in five, though small ones can be far off."}, "notes": ["The gradients are for atoms at rest. Vzz is the tensor's principal value of largest size. A coupling is the size of eQVzz/h, for the isotope's tabulated quadrupole moment Q (Stone, IAEA, INDC(NDS)-0833, 2021). A site's number counts its element's sites in the structure's order.", "Spin–orbit coupling is left out, which can move the gradients at and beside Tl and Ta. In our tests it moved some heavy elements' by next to nothing, and Bi's in Bi₂Se₃ by over half.", "We haven't compared a gradient at Tl1, Tl2, Tl3 and Tl4 with measurement, so the known error doesn't cover it.", "The remaining notes are on the crystal's structure and ground state.", "The gap in r²SCAN+rVV10 is typically 20 to 30% too narrow, by our tests."], "caution": "Some of these results are doubtful; see the notes after them.", "structure": {"cell": {"a": 7.716, "b": 8.872, "c": 13.251, "alpha": 73.02, "beta": 88.76, "gamma": 85.9}, "sites": [["Tl", "2i", 0.0035, 0.278, 0.3834], ["Tl", "2i", 0.2494, 0.5902, 0.9169], ["Tl", "2i", 0.2819, 0.0278, 0.9316], ["Tl", "2i", 0.4347, 0.2391, 0.522], ["Ta", "2i", 0.1644, 0.8887, 0.3105], ["Ta", "2i", 0.3824, 0.631, 0.198], ["S", "2i", 0.0295, 0.3208, 0.616], ["S", "2i", 0.0966, 0.9337, 0.7484], ["S", "2i", 0.1028, 0.5589, 0.1532], ["S", "2i", 0.1081, 0.8003, 0.1318], ["S", "2i", 0.1322, 0.1381, 0.1693], ["S", "2i", 0.2296, 0.9593, 0.4571], ["S", "2i", 0.2307, 0.5989, 0.3903], ["S", "2i", 0.3826, 0.5156, 0.685], ["S", "2i", 0.4583, 0.3467, 0.257], ["S", "2i", 0.4666, 0.8675, 0.2465], ["S", "2i", 0.4813, 0.2994, 0.9636]], "relaxed_in": "r²SCAN+rVV10", "starting_structure": "a measured one from the Crystallography Open Database"}, "values": {"sites": {"Tl1": {"Vzz_1e21_V_per_m2": 7.64, "asymmetry": 0.64}, "Tl2": {"Vzz_1e21_V_per_m2": -7.12, "asymmetry": 0.3}, "Tl3": {"Vzz_1e21_V_per_m2": 10.0, "asymmetry": 0.66}, "Tl4": {"Vzz_1e21_V_per_m2": 12.2, "asymmetry": 0.82}, "Ta1": {"Vzz_1e21_V_per_m2": 14.5, "asymmetry": 0.32, "isotope": "181Ta", "quadrupole_coupling_size_MHz": 1113, "highest_NQR_line_MHz": 236}, "Ta2": {"Vzz_1e21_V_per_m2": 15.4, "asymmetry": 0.57, "isotope": "181Ta", "quadrupole_coupling_size_MHz": 1180, "highest_NQR_line_MHz": 244}, "S1": {"Vzz_1e21_V_per_m2": 23.3, "asymmetry": 0.43, "Vzz_axis": "towards a neighbouring S", "isotope": "33S", "quadrupole_coupling_size_MHz": 39.1, "highest_NQR_line_MHz": 20.2}, "S2": {"Vzz_1e21_V_per_m2": 22.1, "asymmetry": 0.47, "Vzz_axis": "towards a neighbouring S", "isotope": "33S", "quadrupole_coupling_size_MHz": 37.1, "highest_NQR_line_MHz": 19.2}, "S3": {"Vzz_1e21_V_per_m2": 22.3, "asymmetry": 0.4, "Vzz_axis": "towards a neighbouring S", "isotope": "33S", "quadrupole_coupling_size_MHz": 37.4, "highest_NQR_line_MHz": 19.2}, "S4": {"Vzz_1e21_V_per_m2": 21.4, "asymmetry": 0.42, "Vzz_axis": "towards a neighbouring S", "isotope": "33S", "quadrupole_coupling_size_MHz": 35.8, "highest_NQR_line_MHz": 18.4}, "S5": {"Vzz_1e21_V_per_m2": 23.8, "asymmetry": 0.4, "Vzz_axis": "towards a neighbouring S", "isotope": "33S", "quadrupole_coupling_size_MHz": 39.9, "highest_NQR_line_MHz": 20.5}, "S6": {"Vzz_1e21_V_per_m2": 3.4, "asymmetry": 0.93, "Vzz_axis": "at 86° to its shortest bond (to Ta)", "isotope": "33S", "quadrupole_coupling_size_MHz": 5.7, "highest_NQR_line_MHz": 3.24}, "S7": {"Vzz_1e21_V_per_m2": 21.3, "asymmetry": 0.36, "Vzz_axis": "towards a neighbouring S", "isotope": "33S", "quadrupole_coupling_size_MHz": 35.8, "highest_NQR_line_MHz": 18.3}, "S8": {"Vzz_1e21_V_per_m2": 21.9, "asymmetry": 0.37, "Vzz_axis": "towards a neighbouring S", "isotope": "33S", "quadrupole_coupling_size_MHz": 36.8, "highest_NQR_line_MHz": 18.8}, "S9": {"Vzz_1e21_V_per_m2": 22.8, "asymmetry": 0.43, "Vzz_axis": "towards a neighbouring S", "isotope": "33S", "quadrupole_coupling_size_MHz": 38.3, "highest_NQR_line_MHz": 19.7}, "S10": {"Vzz_1e21_V_per_m2": -6.14, "asymmetry": 0.15, "Vzz_axis": "at 84° to its shortest bond (to Ta)", "isotope": "33S", "quadrupole_coupling_size_MHz": 10.3, "highest_NQR_line_MHz": 5.17}, "S11": {"Vzz_1e21_V_per_m2": -3.81, "asymmetry": 0.49, "Vzz_axis": "towards a neighbouring Ta", "isotope": "33S", "quadrupole_coupling_size_MHz": 6.39, "highest_NQR_line_MHz": 3.32}}}, "ground_state": {"method": "r²SCAN+rVV10", "program": "dft", "energy_above_hull_meV_per_atom": 0, "magnetic_order": "none"}, "notes_on_the_results": {"notes": ["By Löwdin's projections, S1's p orbital along the axis of Vzz holds 1.05 electrons, and the two across it 1.63 each on average; S5's p orbital along the axis of Vzz holds 1.04 electrons, and the two across it 1.64 each on average; S9's p orbital along the axis of Vzz holds 1.05 electrons, and the two across it 1.62 each on average. These counts move charge from anions to cations, so they compare only between sites with like neighbours, and to about 0.03 electron. In our tests such counts followed large changes of a gradient, but not always those of about 10%.", "Where the asymmetry is near 1, Vzz's sign and axis say little."]}, "run_times": {"this_property": ["r²SCAN+rVV10 single point with electric field gradients (34 atoms, 60 k-points): 40 s on 16 vCPUs (AMD EPYC).", "r²SCAN+rVV10 single point (34 atoms, 60 k-points): 63 s on 16 vCPUs (AMD EPYC).", "Together these used 27 vCPU-minutes."]}}